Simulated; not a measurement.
{"formula": "Sc2Se3", "space_group": "Fddd", "property": "point defect", "of": {"defect": "As on Se's site", "site": ["Se", "32h", 0.1198, 0.3722, 0.2066]}, "method": {"name": "r²SCAN supercell at one k-point, searched from several starting structures in PBEsol, corrected for its size, and set against HSE06's band edges", "program": "VASP 6.6.1, with our DFT code for the band edges and the permittivity, and pydefect 0.10.1 for the correction", "known_error": "Twenty-four acceptors' levels were 0.26 eV from measured ones on average, and mostly too deep, and localised holes were up to 0.8 eV too deep; formation energies were 0.5 eV off for Schottky and Frenkel pairs, nearly all in halides, and a like calculation of neutral oxygen vacancies was 0.8 eV off."}, "notes": ["Only the nearest neighbours are listed, so longer bonds may be left out."], "caution": "Some of these results are doubtful; see the notes after them.", "structure": {"origin_choice": 2, "cell": {"a": 7.724, "b": 10.88, "c": 23.077}, "sites": [["Sc", "16g", 0.125, 0.125, 0.042], ["Sc", "16g", 0.125, 0.125, 0.3762], ["Se", "16e", 0.3704, 0.125, 0.125], ["Se", "32h", 0.1198, 0.3722, 0.2066]], "relaxed_in": "r²SCAN", "starting_structure": "a calculated one from the Materials Project"}, "values": {"host_band_gap_eV": 1.46, "stable_charges": [0, -1], "further_charges_may_be_stable": true, "transition_levels": [{"charges": "0/-1", "above_valence_band_eV": 0.37, "below_conduction_band_eV": 1.08, "kind": "hole localised at the defect"}], "formation_energy_with_fermi_level_at_valence_band_top_eV": {"+3": 1.44, "+2": 1.52, "+1": 1.64, "0": 1.37, "-1": 1.74}, "formation_energy_with_fermi_level_in_mid_gap_eV": 1.01, "growth_for_these_energies": {"favours_the_defect": "most", "chemical_potentials_from_elements_at_0_K_eV": {"As": 0.0, "Se": -1.16}, "in_equilibrium_with": ["elemental As", "solid ScAs from the Materials Project"]}, "unpaired_electrons": {"0": 1, "-1": 0}}, "ground_state": {"method": "r²SCAN", "program": "our DFT code", "energy_above_hull_meV_per_atom": 0, "magnetic_order": "none"}, "notes_on_the_results": {"notes": ["Charges from +3 to −1 were calculated, in a supercell of 60 atoms whose images lie 10.9 Å apart. There, at one mean-value k-point, away from Γ, VASP relaxed 17 defect structures with PBEsol, and then, with r²SCAN, the best at each charge that the defect held. A relaxation stops, often at its first step in the second functional, once it is predicted to gain under 4 meV more in the first or 8 meV in the second, and that gain is counted. One that runs out of steps may have up to 50 meV left. The size correction (after Kumagai and Oba) uses a static permittivity of 21 to 22 by axis. Of two sites it is on the one that is lowest at a charge of −1, by 0.07 eV in PBEsol. Its other charges were started only there, and on another site its levels may differ.", "Aligned by the mean electrostatic potential, HSE06's valence-band top lies 0.20 eV below r²SCAN's, and its conduction-band bottom 0.27 eV above r²SCAN's, whose gap is 0.99 eV with the supercell's settings. Unless it is said below, a deep level stays put while those edges move, so its depth changes by that edge's shift.", "At the level (0/−1) the hole is localised on a single As (one with 4 Sc neighbours). Its energy is taken from the orbital that it empties, in the distorted cell with that orbital filled, since r²SCAN would spread it out, and moves with the valence-band top from r²SCAN to HSE06. In our tests holes that spread this far over their neighbours came out 0.2 to 0.3 eV too deep in a cell of the usual size. It isn't known whether the defect can turn positive, since no starting structure put a second hole into the first one's distortion.", "At a charge of −1, it has 4 Sc at 2.63 to 2.66 Å, where Se had 4 Sc at 2.69 to 2.73 Å. At a charge of 0 the defect has the localised hole. 34% of its orbital is on one As, with 16% in all on two Sc and 7% on one Se nearby. The As's 4 bonds to Sc, of 2.63 to 2.66 Å, lengthen by between 0.05 and 0.08 Å.", "At a charge of +3 it or the atoms near it can rearrange, but the best such structure that was found misses being stable by 0.07 eV where it comes nearest: it has 2 Se at 2.44 Å and 2 Sc at 2.60 to 2.84 Å, where Se had 4 Sc at 2.69 to 2.73 Å (of which 2 Sc are now 3.91 to 4.36 Å away), and lies 1.5 Å off the site, and one Sc atom has moved 1.0 Å away from the defect's site.", "The following capture's numbers are only for information, and aren't settled, since the carrier is loosely trapped, and in GaN such a one's emission came out 0.8 eV too low. At a charge of 0 the defect can capture an electron from the conduction-band bottom, which frees 1.08 eV. The atoms then move, by 1.9 amu^½ Å in mass-weighted distance, and give 0.31 eV to phonons, so the emission peaks at 0.77 eV. Of that relaxation, 0.11 eV is the correction for the cell's size, mostly for the ions' polarisation beyond it. The motion and its forces are only those within the cell. By the forces that set off that motion, the phonons' mean energy is 28 meV, and so the Huang–Rhys factor is 11. That makes the band 0.22 eV wide at half its height in the cold, and 0.31 eV at 300 K. The two states' parabolas cross 0.48 eV up, which is the classical barrier to capture without light. Any error in HSE06's gap passes into these energies.", "The remaining notes are on the crystal's structure and ground state.", "At its size, the gap in r²SCAN is typically 20 to 40% too narrow, by our tests, and can be under half the real one."]}, "run_times": {"this_property": ["Our DFT code, r²SCAN single point (20 atoms, 25 k-points): 17 s on 4 vCPUs (Intel Xeon Platinum 8488C).", "Our DFT code, HSE06 single point (20 atoms, 32 k-points): 48 min on 32 vCPUs (AMD EPYC).", "Our DFT code, r²SCAN single point with band energies (20 atoms, 63 k-points, bands at 4 k-points): 27 s on 4 vCPUs (AMD EPYC).", "Our DFT code, r²SCAN DFPT Γ-point phonons, permittivity and Born charges with their ground state (20 atoms, 48 k-points, further k-points of its own for the field's response): 8 s on one H100 GPU.", "pydefect, finite-size charge corrections, 23 runs: 2 to 4 s each on 4 vCPUs, summing to 63 s.", "Its runs, timed or not, include those on the perfect crystal, and any on an element, but not those behind its hull of competing phases."]}}